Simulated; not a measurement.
{"formula": "Ra2PoF8", "space_group": "Imm2", "property": "effective masses", "method": {"name": "r²SCAN without spin–orbit coupling or phonons, as the bare bands' conductivity masses, averaged over each edge's carriers at 300 K", "program": "The DFT code and BoltzTraP2 26.3.1"}, "notes": ["A carrier's mass is the harmonic mean over directions.", "The distance to the next band is the least at one k-point, among the states within 0.1 eV of the edge.", "Spin–orbit coupling on its heavy atoms can change the masses markedly.", "Coordinates of k are in the reciprocal axes of the conventional cell.", "The remaining notes are on the crystal's structure and ground state.", "Nearly all the compounds of Po and Ra from which the hull is built are copies of like elements' compounds, so a missing competing phase is likelier than usual.", "Without spin–orbit coupling, the gap in r²SCAN of a compound of Pb, Bi or Po can be far wider than the real one, as it is in PbTe and Bi₂Te₃.", "With spin–orbit coupling a gap in r²SCAN is usually too narrow, so it needn't be nearer the real one than the gap without."], "caution": "Some of these results are doubtful; see the notes after them.", "values": {"electron_mass_mₑ": 3.4, "electron_masses_by_direction_mₑ": {"along a": 2.0, "along c": 2.8, "along b": 22}, "electron_density_of_states_mass_mₑ": 6.1, "effective_density_of_conduction_states_at_300_K_per_cm3": 3.8e+20, "conduction_bottom_at": "near k = (0, 0.97, 0.43)", "distance_to_the_next_conduction_band_eV": 0.82, "hole_mass_mₑ": 4.1, "hole_masses_by_direction_mₑ": {"along b": 2.9, "along a": 4.2, "along c": 6.6}, "hole_density_of_states_mass_mₑ": 6.1, "effective_density_of_valence_states_at_300_K_per_cm3": 3.8e+20, "valence_top_at": "near k = (0.33, 1, 0)", "distance_to_the_next_valence_band_eV": 0.51}, "structure": {"cell": {"a": 6.073, "b": 12.358, "c": 4.729}, "sites": [["Ra", "4d", 0, 0.3167, 0], ["Po", "2a", 0, 0, 0.1881], ["F", "4c", 0.2582, 0, 0.4897], ["F", "4d", 0, 0.1649, 0.4363], ["F", "8e", 0.2446, 0.1211, 0.9965]], "relaxed_in": "r²SCAN", "starting_structure": "a guess, made by putting other elements into another crystal's structure, with its cell estimated from like compounds, by learned potentials and a fit to DFT's volumes"}, "ground_state": {"method": "r²SCAN", "program": "dft", "energy_above_hull_meV_per_atom": 2, "magnetic_order": "none"}, "notes_on_the_results": {"notes": ["The remaining notes are on the crystal's structure and ground state.", "The crystal's relaxation began in space group Cm with 11 atoms in the primitive cell, and ended within 0.03 Å of the higher symmetry of space group Imm2."], "on_the_method": {"known_error": "We have no test on bands as narrow as its electrons' and holes', whose masses depend strongly on the functional, and whose real carriers often hop as small polarons."}}, "run_times": {"this_property": ["r²SCAN single point with band energies, 2 runs (11 atoms, 48 k-points): 41 s (bands at 1 k-point) and 1.8 min (bands at 103 k-points) on 4 vCPUs (Intel Xeon).", "r²SCAN single point with band energies, 4 runs (11 atoms, 48 k-points): from 33 s (bands at 233 k-points) to 50 s (bands at 320 k-points) on 16 vCPUs (Intel Xeon), summing to 2.9 min.", "BoltzTraP2, band interpolation and Boltzmann transport (11 atoms, 2 bands, 583 irreducible k-points): 5 s on 4 vCPUs (AMD EPYC).", "Together these used 57 vCPU-minutes."]}}